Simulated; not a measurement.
{"formula": "BaS3", "space_group": "P-42_1m", "property": "point defect", "of": {"defect": "Br on S's site", "site": ["S", "4e", 0.1797, 0.6797, 0.4775]}, "method": {"name": "r²SCAN+rVV10 supercell at one k-point, searched from several starting structures in PBEsol, corrected for its size, and set against HSE06's band edges", "program": "VASP 6.6.1, with our DFT code for the band edges and the permittivity, and pydefect 0.10.1 for the correction", "known_error": "Twenty donors' levels were 0.15 eV from measured ones on average, but the seven deeper than 0.1 eV were 0.4 off and the worst 1.4, and localised holes were up to 0.8 eV too deep; formation energies were 0.5 eV off for Schottky and Frenkel pairs, nearly all in halides, and a like calculation of neutral oxygen vacancies was 0.8 eV off."}, "notes": ["Charges from +1 to −1 were calculated, in a supercell of 48 atoms whose images lie 9.7 Å apart. There, at one mean-value k-point, away from Γ, VASP relaxed eleven defect structures with PBEsol, and then, with r²SCAN+rVV10, the best at each charge that the defect held. A relaxation stops, often at its first step in the second functional, once it is predicted to gain under 4 meV more in the first or 8 meV in the second, and that gain is counted. One that runs out of steps may have up to 50 meV left. The size correction (after Kumagai and Oba) uses a static permittivity of 10.1 to 11.8 by axis. Of two sites it is on the one that is lowest at a charge of +1, by 0.87 eV in PBEsol. Its other charges were started only there, and on another site its levels may differ.", "Br₂ is taken as no richer than at 1000 K and 1 bar, and all else is at 0 K.", "The remaining notes are on the crystal's structure and ground state.", "The gap in r²SCAN+rVV10 is typically 20 to 30% too narrow, by our tests."], "caution": "Some of these results are doubtful; see the notes after them.", "values": {"host_band_gap_eV": 2.47, "stable_charges": [1, 0, -1], "transition_levels": [{"charges": "+1/0", "above_valence_band_eV": null, "below_conduction_band_eV": null}, {"charges": "0/-1", "above_valence_band_eV": 1.29, "below_conduction_band_eV": 1.18, "kind": "hole localised at the defect"}], "formation_energy_with_fermi_level_at_valence_band_top_eV": {"+1": 0.69, "0": 1.18, "-1": 2.47}, "formation_energy_with_fermi_level_in_mid_gap_eV": 1.18, "growth_for_these_energies": {"favours_the_defect": "most", "chemical_potentials_from_elements_at_0_K_eV": {"Br": -1.19, "S": 0.0}, "in_equilibrium_with": ["elemental S", "solid BaBr₂ from the Materials Project"]}, "unpaired_electrons": {"+1": 0, "0": 1, "-1": 0}, "capture_of_a_carrier": {"charge_before": 0, "captures": "electron", "zero_phonon_line_eV": 1.18, "relaxation_energy_eV": 0.49, "mean_phonon_energy_meV": 29, "huang_rhys_factor": 17.1, "classical_barrier_to_nonradiative_capture_eV": 0.25, "emission_peak_if_radiative_eV": 0.69, "emission_width_at_300_K_eV": 0.39}}, "structure": {"cell": {"a": 6.874, "c": 4.16}, "sites": [["Ba", "2a", 0, 0, 0], ["S", "2c", 0, 0.5, 0.2069], ["S", "4e", 0.1797, 0.6797, 0.4775]], "relaxed_in": "r²SCAN+rVV10", "starting_structure": "a calculated one from the Materials Project"}, "ground_state": {"method": "r²SCAN+rVV10", "program": "our DFT code", "energy_above_hull_meV_per_atom": 0, "magnetic_order": "none"}, "notes_on_the_results": {"notes": ["Aligned by the mean electrostatic potential, HSE06's valence-band top lies 0.44 eV below r²SCAN+rVV10's, and its conduction-band bottom 0.30 eV above r²SCAN+rVV10's, whose gap is 1.73 eV with the supercell's settings. Unless it is said below, a deep level stays put while those edges move, so its depth changes by that edge's shift.", "The level (+1/0) isn't settled, since if the localised hole comes out too deep, it comes out too near the valence band. The crossing (+1/−1) doesn't depend on that, and lies 0.89 eV above the valence-band top. At the level (0/−1) the hole is localised on a single S (one with 4 Ba and 1 S neighbours). Its energy is taken from the orbital that it empties, in the distorted cell with that orbital filled, since r²SCAN would spread it out, and moves with the valence-band top from r²SCAN to HSE06.", "At a charge of +1, it has 2 S at 2.85 to 3.43 Å and 4 Ba at 3.28 to 3.33 Å, where S had 2 S at 2.08 to 3.38 Å and 4 Ba at 3.21 to 3.33 Å, and one S atom has moved 0.8 Å away from the defect's site. At a charge of −1, it has 8 S at 3.12 to 3.66 Å and 4 Ba at 3.13 to 3.32 Å, where S had 7 S at 2.08 to 3.58 Å and 4 Ba at 3.21 to 3.33 Å, and lies 0.4 Å off the site. At a charge of 0 the defect has the localised hole. 47% of its orbital is on one S, with 18% on another S and 13% on one Br nearby. The first S's bond to S, of 2.09 Å, shortens by 0.07 Å, and its 4 bonds to Ba, of 3.13 to 3.62 Å, lengthen by between 0.07 and 0.20 Å.", "At a charge of 0 the defect can capture an electron from the conduction-band bottom, which frees 1.18 eV. The atoms then move, by 4.0 amu^½ Å in mass-weighted distance, and give 0.49 eV to phonons, so the emission peaks at 0.69 eV. Of that relaxation, 0.17 eV is the correction for the cell's size, mostly for the ions' polarisation beyond it. The motion and its forces are only those within the cell. By the forces that set off that motion, the phonons' mean energy is 29 meV, and so the Huang–Rhys factor is 17. That makes the band 0.28 eV wide at half its height in the cold, and 0.39 eV at 300 K. The two states' parabolas cross 0.25 eV up, which is the classical barrier to capture without light. Any error in HSE06's gap passes into these energies. Stiff modes rule the phonons' mean energy, so the Huang–Rhys factor is a lower bound. The electron is taken from its band's edge, though by this method it first traps itself in this crystal, by 0.35 eV, which would lower the zero-phonon line by as much. In our tests in GaN, this method's emission peaks were 0.15 to 0.9 eV too low.", "These numbers aren't settled, and are only for information. Counted from the valence-band top, the runs put the level (+1/0) at 0.48 eV.", "Only the nearest neighbours are listed, so longer bonds may be left out. HSE06 often makes so wide a gap too narrow, by a few tenths of an eV or, in the widest, by over 2 eV, so levels may lie further from one edge or both than is given, and one just inside the true gap may be missed. The edges' error also passes into the formation energies of charged states, and of those with a shallow or localised carrier.", "The remaining notes are on the crystal's structure and ground state.", "Learned potentials relaxed some other structures of this formula and put them higher, and DFT didn't calculate them, so one may still be lower."]}, "run_times": {"this_property": ["Our DFT code, r²SCAN single point, 2 runs (8 atoms): 5 s (48 k-points) and 9 s (192 k-points) on 4 vCPUs (AMD EPYC).", "Our DFT code, r²SCAN single point with band energies, 4 runs (8 atoms): from 6 s (48 k-points, bands at 5 k-points) to 11 s (48 k-points, bands at 54 k-points) on 4 vCPUs (AMD EPYC), summing to 32 s.", "Our DFT code, HSE06 single point with band energies (8 atoms, 54 k-points, bands at 1 k-point): 25 s on 16 vCPUs (AMD EPYC).", "Our DFT code, r²SCAN DFPT Γ-point phonons, permittivity and Born charges with their ground state (8 atoms, 72 k-points, further k-points of its own for the field's response): 16 s on 16 vCPUs (AMD EPYC).", "pydefect, finite-size charge corrections, 23 runs: 2 to 4 s each on 4 vCPUs, summing to 55 s.", "Its runs, timed or not, include those on the perfect crystal, and any on an element, but not those behind its hull of competing phases."]}}